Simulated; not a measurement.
{"material": "amorphous SiO₂/largely crystalline HfO₂ with an oxide layer of 50% Ca and 50% Ta", "family": "dipole layers between amorphous silica and largely crystalline hafnia", "design": {"dopant": "Ta", "codopant": "Ca", "share": 50}, "added_cations_1e14_per_cm2": {"Ca": 3.63, "Ta": 3.63}, "method": "Learned potentials made this structure. NEP89 quenched the two films, and PET-MAD relaxed them, and then, with every mass set to 25 u, melted the middle of the stack at 5000 K, held it at 3200 K for 4.5 ps, cooled it to 1400 K in 9 ps and then to 100 K, and relaxed it. r²SCAN at 500 eV (PAW, Γ point, dipole correction) then relaxed it for up to 12 steps, towards 0.12 eV/Å. Atoms tagged 0 stayed where the potentials put them, and those tagged 2 moved as one body. The undoped stacks' and crystalline oxides' values were calculated beforehand in the DFT code, with the same PAW files. A threshold shift is the vacuum step of a blank, which is the same stack with a layer of HfO₂, less this stack's.", "check_against_measurements": "This method missed its check: for six elements, differences between mean shifts were 0.32 V off, where 0.25 was allowed and predicting no change gives 0.44. That supports a large change's direction, and not its size. The other quantities are unchecked. No measured shift was compared for Ca.", "limits": "There is no silicon channel, gate metal or fixed charge, and the layer was put at the interface by hand. The potentials have no explicit long-range electrostatics. PET-MAD's energies favour large dipoles more than r²SCAN's do, so it probably exaggerates differences between layers. The slab's free faces can set its gap. The melt's height is fixed by an assumed volume for each oxide, which the added thickness mostly repeats.", "note": "This is one small glass. Its step scatters from glass to glass by 0.6 to 1.2 V, depending on the layer, so only the mean of many is a prediction. A state's shares are as the DFT code divides it among the atoms, and another division would give other shares.", "zero_of_the_shifts": "The blank only adds HfO₂ to HfO₂, which should shift nothing, yet its vacuum step lies 0.26 ± 0.05 V from that of the stack with no layer, for an unknown cause. So the zero of these shifts is unsure by about that much, and those from the blank were mostly more negative than the measured ones.", "threshold_shift_of_all_cells_V": {"mean": -0.554, "standard_error": 0.076, "cells": 128, "mean_from_the_stack_with_no_layer": -0.289}, "r2SCAN": {"vacuum_step_hafnia_less_silica_eV": -1.425, "slab_gap_eV": 3.933, "highest_filled_state_shares": {"Si": 0.04, "O": 0.94, "Hf": 0.0, "Ca": 0.02, "Ta": 0.0}, "lowest_empty_state_shares": {"Si": 0.0, "O": 0.39, "Hf": 0.23, "Ca": 0.01, "Ta": 0.38}, "threshold_shift_V": -0.407, "largest_force_left_eV_per_angstrom": 0.094, "dopants": {"Ca": {"effective_coordination_number": 4.81, "oxygen_bond_angstrom": 2.377, "share_of_its_oxygens_on_Si": 0.75, "share_of_its_oxygens_on_Hf": 0.31}, "Ta": {"effective_coordination_number": 5.34, "oxygen_bond_angstrom": 1.962, "share_of_its_oxygens_on_Si": 0.36, "share_of_its_oxygens_on_Hf": 0.59}}, "Si_O_Si_bridges": 39, "oxygens_on_one_Si": 18, "O_O_bonds": 0}, "structure_from_the_learned_potentials": {"cell_angstrom": [10.5, 10.5, 29.0], "elements": "Si O O O O Si O Si O O O O O O O O Si O O O O Si Si O Si Si Si Si O O O O O O O O O Si O O O Si Si O O O Si O Si Si Si Si O O Si O O O O O O O Si Si O O Si Si O Si O O Hf O O O Hf O O Hf O Hf Hf Hf O O O Hf Hf Hf O O O O O O O O O O O Hf O Hf Hf O O O Hf Hf O Hf O Hf O O O O O Hf Hf O O O O O Hf O O O O Hf Hf O Hf O O O O O O O Hf Hf O Ca Ta O O Ca O O O O Ta O Ca O Ta Ca O O O Ta O O", "tags": "1111100110011010000000000111011101111111110010011001101101101011000000012121111111212112121212121221222211211111112122222122211122122111222212221111111111111111111111", "positions_angstrom": [[2.659, 0.367, 10.971], [8.028, 10.075, 13.162], [2.516, 4.485, 11.784], [1.537, 10.396, 9.879], [4.068, 10.493, 10.263], [8.188, 0.898, 6.678], [1.486, 5.811, 5.029], [5.609, 7.894, 13.031], [3.903, 7.532, 15.915], [5.612, 6.841, 7.026], [10.018, 4.666, 8.289], [2.597, 1.989, 11.032], [0.665, 6.428, 19.497], [2.063, 1.444, 7.649], [8.591, 9.242, 10.417], [3.98, 1.221, 5.701], [5.26, 0.381, 6.271], [0.76, 6.857, 7.345], [5.217, 0.581, 7.872], [10.128, 4.132, 5.782], [8.543, 2.496, 7.005], [6.962, 6.324, 7.824], [1.515, 7.2, 5.938], [6.756, 0.891, 5.866], [4.861, 9.972, 8.98], [2.984, 2.989, 12.221], [9.657, 2.518, 10.273], [8.139, 8.97, 11.979], [9.312, 0.175, 5.704], [4.541, 2.942, 12.544], [6.627, 4.081, 11.528], [2.213, 2.547, 13.589], [3.102, 7.544, 6.152], [2.457, 10.186, 12.4], [8.325, 3.353, 9.745], [5.52, 9.194, 14.086], [6.241, 9.415, 9.554], [9.349, 1.055, 16.502], [6.712, 8.188, 11.897], [10.355, 1.742, 9.012], [6.642, 5.433, 9.178], [6.076, 3.293, 12.834], [1.259, 4.335, 5.743], [4.125, 8.691, 8.287], [1.534, 5.701, 9.65], [7.865, 5.227, 6.959], [2.407, 1.551, 6.019], [8.568, 5.79, 10.862], [1.162, 4.915, 11.022], [0.943, 5.465, 8.166], [9.067, 4.085, 7.038], [7.731, 9.178, 9.021], [0.465, 6.056, 11.987], [0.387, 9.993, 7.568], [9.339, 6.281, 12.187], [1.153, 4.26, 17.411], [1.448, 0.438, 5.323], [0.191, 3.688, 10.817], [1.489, 6.992, 16.79], [7.754, 7.709, 8.257], [9.421, 2.388, 17.47], [8.077, 10.421, 8.023], [7.524, 4.649, 10.31], [2.422, 7.073, 15.441], [0.643, 8.482, 5.386], [5.111, 9.277, 5.947], [0.287, 9.986, 5.945], [4.492, 8.036, 6.83], [2.027, 2.975, 5.285], [0.948, 0.635, 8.57], [1.867, 4.512, 7.246], [10.459, 0.538, 15.464], [8.449, 9.717, 22.432], [6.893, 6.311, 16.487], [4.569, 9.71, 23.918], [5.992, 9.679, 19.93], [9.93, 0.8, 19.767], [5.97, 7.983, 18.102], [8.669, 9.732, 20.213], [1.908, 3.708, 15.184], [0.704, 9.445, 19.556], [4.724, 8.002, 19.877], [0.615, 0.956, 23.529], [5.794, 7.928, 15.942], [7.334, 0.968, 22.149], [6.181, 4.33, 14.076], [1.224, 1.34, 18.993], [5.866, 0.963, 23.543], [7.347, 6.247, 18.608], [3.206, 6.201, 22.438], [3.505, 9.808, 20.348], [1.76, 9.703, 23.957], [5.892, 6.308, 20.031], [4.569, 6.205, 23.92], [3.423, 6.202, 20.276], [1.761, 6.201, 23.957], [1.688, 8.169, 14.511], [7.014, 6.217, 23.971], [1.764, 2.702, 23.956], [8.467, 6.449, 20.329], [4.619, 4.461, 21.955], [0.617, 7.954, 23.534], [4.615, 0.958, 21.957], [0.616, 4.454, 23.532], [2.55, 2.706, 18.264], [6.713, 1.09, 18.376], [4.572, 2.713, 23.912], [2.715, 2.338, 16.331], [7.549, 2.936, 18.657], [9.854, 7.813, 19.872], [3.508, 2.739, 20.192], [5.068, 1.025, 19.901], [3.509, 4.538, 18.304], [2.244, 6.181, 18.482], [9.862, 0.968, 21.945], [6.267, 4.47, 18.365], [9.866, 7.962, 21.95], [4.619, 7.953, 21.96], [9.819, 9.717, 23.903], [5.866, 4.463, 23.545], [8.452, 6.217, 22.438], [9.416, 6.001, 15.88], [7.337, 7.965, 22.152], [7.015, 2.714, 23.965], [7.012, 9.714, 23.962], [8.661, 7.917, 18.192], [4.852, 4.494, 19.878], [3.131, 8.106, 18.576], [2.088, 0.953, 22.141], [9.82, 6.211, 23.911], [8.767, 2.39, 20.163], [8.45, 2.718, 22.434], [3.205, 9.704, 22.44], [9.231, 10.488, 17.771], [7.345, 9.617, 18.353], [6.874, 9.606, 16.268], [9.864, 4.465, 21.949], [2.092, 7.952, 22.148], [7.336, 4.47, 22.154], [2.088, 4.453, 22.143], [3.727, 0.908, 18.352], [9.822, 2.713, 23.905], [5.868, 7.961, 23.547], [3.204, 2.705, 22.434], [8.023, 1.233, 15.566], [2.139, 7.951, 12.33], [7.546, 5.36, 14.902], [9.261, 7.867, 12.498], [10.472, 3.469, 15.107], [2.719, 0.341, 14.793], [4.205, 7.391, 12.581], [6.414, 6.96, 14.18], [9.385, 1.569, 11.482], [8.745, 5.405, 13.404], [9.769, 4.396, 16.73], [4.974, 1.004, 15.067], [0.048, 8.703, 16.105], [2.502, 5.556, 14.864], [6.563, 0.394, 14.554], [9.366, 1.668, 13.576], [7.967, 3.875, 15.958], [1.95, 9.85, 16.882], [6.074, 2.784, 20.16], [2.331, 9.96, 18.652], [6.852, 1.931, 13.271], [8.779, 4.716, 18.354]]}, "structure_after_r2SCAN": {"cell_angstrom": [10.5, 10.5, 29.0], "elements": "Si O O O O Si O Si O O O O O O O O Si O O O O Si Si O Si Si Si Si O O O O O O O O O Si O O O Si Si O O O Si O Si Si Si Si O O Si O O O O O O O Si Si O O Si Si O Si O O Hf O O O Hf O O Hf O Hf Hf Hf O O O Hf Hf Hf O O O O O O O O O O O Hf O Hf Hf O O O Hf Hf O Hf O Hf O O O O O Hf Hf O O O O O Hf O O O O Hf Hf O Hf O O O O O O O Hf Hf O Ca Ta O O Ca O O O O Ta O Ca O Ta Ca O O O Ta O O", "tags": "1111100110011010000000000111011101111111110010011001101101101011000000012121111111212112121212121221222211211111112122222122211122122111222212221111111111111111111111", "positions_angstrom": [[2.647, 0.365, 10.947], [7.969, 10.027, 13.12], [2.528, 4.482, 11.732], [1.535, 10.365, 9.86], [4.069, 10.504, 10.261], [8.188, 0.898, 6.678], [1.486, 5.811, 5.029], [5.565, 7.839, 12.929], [3.816, 7.513, 15.816], [5.612, 6.841, 7.026], [10.018, 4.666, 8.289], [2.548, 1.984, 10.973], [0.551, 6.487, 19.385], [2.063, 1.444, 7.649], [8.594, 9.224, 10.4], [3.98, 1.221, 5.701], [5.26, 0.381, 6.271], [0.76, 6.857, 7.345], [5.217, 0.581, 7.872], [10.128, 4.132, 5.782], [8.543, 2.496, 7.005], [6.962, 6.324, 7.824], [1.515, 7.2, 5.938], [6.756, 0.891, 5.866], [4.861, 9.972, 8.98], [2.963, 2.978, 12.158], [9.656, 2.507, 10.257], [8.121, 8.922, 11.942], [9.312, 0.175, 5.704], [4.524, 2.889, 12.434], [6.626, 4.072, 11.498], [2.18, 2.559, 13.525], [3.102, 7.544, 6.152], [2.443, 10.196, 12.379], [8.33, 3.343, 9.726], [5.475, 9.137, 13.983], [6.241, 9.417, 9.553], [9.25, 1.045, 16.432], [6.719, 8.1, 11.837], [10.36, 1.746, 8.996], [6.639, 5.43, 9.17], [6.045, 3.252, 12.767], [1.259, 4.335, 5.743], [4.125, 8.691, 8.287], [1.511, 5.717, 9.653], [7.865, 5.227, 6.959], [2.407, 1.551, 6.019], [8.586, 5.773, 10.823], [1.151, 4.902, 11.011], [0.943, 5.465, 8.166], [9.067, 4.085, 7.038], [7.727, 9.176, 9.011], [0.452, 6.014, 12.005], [0.387, 9.993, 7.568], [9.325, 6.247, 12.17], [1.053, 4.26, 17.352], [1.448, 0.438, 5.323], [0.186, 3.671, 10.819], [1.401, 6.99, 16.695], [7.754, 7.709, 8.257], [9.339, 2.372, 17.407], [8.077, 10.421, 8.023], [7.528, 4.64, 10.286], [2.332, 7.062, 15.348], [0.643, 8.482, 5.386], [5.111, 9.277, 5.947], [0.287, 9.986, 5.945], [4.492, 8.036, 6.83], [2.027, 2.975, 5.285], [0.948, 0.635, 8.57], [1.867, 4.512, 7.246], [10.356, 0.522, 15.391], [8.344, 9.745, 22.346], [6.817, 6.314, 16.413], [4.463, 9.738, 23.832], [5.88, 9.689, 19.85], [9.816, 0.83, 19.678], [5.857, 7.99, 18.012], [8.548, 9.759, 20.128], [1.805, 3.699, 15.112], [0.585, 9.484, 19.493], [4.616, 8.016, 19.787], [0.509, 0.984, 23.443], [5.707, 7.906, 15.854], [7.229, 0.996, 22.063], [6.125, 4.261, 14.031], [1.12, 1.361, 18.92], [5.761, 0.991, 23.457], [7.249, 6.256, 18.539], [3.101, 6.229, 22.352], [3.396, 9.834, 20.262], [1.654, 9.731, 23.87], [5.784, 6.328, 19.954], [4.464, 6.233, 23.834], [3.311, 6.223, 20.192], [1.656, 6.229, 23.871], [1.606, 8.157, 14.416], [6.909, 6.245, 23.884], [1.659, 2.73, 23.87], [8.364, 6.479, 20.244], [4.514, 4.489, 21.869], [0.512, 7.982, 23.448], [4.51, 0.986, 21.871], [0.511, 4.482, 23.446], [2.446, 2.718, 18.185], [6.586, 1.097, 18.281], [4.467, 2.741, 23.826], [2.617, 2.337, 16.258], [7.424, 2.943, 18.56], [9.733, 7.858, 19.788], [3.403, 2.749, 20.112], [4.959, 1.039, 19.816], [3.409, 4.552, 18.226], [2.137, 6.201, 18.402], [9.756, 0.996, 21.859], [6.158, 4.492, 18.282], [9.761, 7.99, 21.864], [4.514, 7.981, 21.874], [9.714, 9.745, 23.817], [5.76, 4.491, 23.459], [8.347, 6.245, 22.352], [9.326, 5.984, 15.818], [7.232, 7.993, 22.066], [6.91, 2.743, 23.879], [6.906, 9.743, 23.876], [8.554, 7.934, 18.103], [4.745, 4.515, 19.793], [3.014, 8.126, 18.5], [1.983, 0.982, 22.055], [9.715, 6.24, 23.825], [8.641, 2.404, 20.07], [8.345, 2.746, 22.348], [3.1, 9.732, 22.353], [9.118, 10.481, 17.693], [7.226, 9.627, 18.272], [6.776, 9.593, 16.177], [9.758, 4.493, 21.863], [1.987, 7.98, 22.062], [7.231, 4.498, 22.068], [1.983, 4.481, 22.057], [3.616, 0.916, 18.269], [9.717, 2.741, 23.819], [5.762, 7.989, 23.461], [3.099, 2.733, 22.348], [7.924, 1.225, 15.5], [2.102, 7.96, 12.248], [7.461, 5.332, 14.85], [9.254, 7.837, 12.476], [10.376, 3.452, 15.049], [2.624, 0.34, 14.73], [4.167, 7.371, 12.425], [6.311, 6.89, 14.103], [9.382, 1.534, 11.445], [8.683, 5.377, 13.364], [9.674, 4.386, 16.687], [4.888, 0.964, 14.935], [-0.062, 8.67, 16.007], [2.39, 5.545, 14.766], [6.492, 0.353, 14.468], [9.284, 1.678, 13.527], [7.867, 3.86, 15.942], [1.823, 9.848, 16.814], [5.963, 2.801, 20.064], [2.212, 9.987, 18.576], [6.82, 1.882, 13.179], [8.683, 4.716, 18.302]]}, "run_times": ["melt and quench of 2 cells with the learned potential PET-MAD, 64 runs (166 atoms): 2,098 to 5,606 s each on 4 vCPUs (AMD EPYC, Intel Xeon).", "r²SCAN relaxation, 128 runs (166 atoms): 123 to 838 s each on 16 vCPUs (AMD EPYC, Intel Xeon).", "HSE06 single point, 4 runs (166 atoms): 647 to 908 s each on 16 vCPUs (AMD EPYC, Intel Xeon)."]}